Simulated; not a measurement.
{"formula": "Co2RuIr2", "space_group": "P-3m1", "property": "magnetocrystalline anisotropy and orbital moments", "method": {"name": "r²SCAN with spin–orbit coupling, in the projected form, by second variation, summed by tetrahedra", "program": "dft", "known_error": "On 20 ferromagnetic metals in our tests, given their measured structures and orders, it had the measured easy direction for 16 and the anisotropy constant within a factor of two for 10, but another order can reverse its sign. r²SCAN has no unique form for spins that can tilt. On 60 random magnets with small cells, in the DFT code but with smearing, older PAW data and coarser k-meshes, the spin–orbit part in its multicollinear form, which we trust less, differed from the projected form's by a median of 21%, and had the other sign for 6. In the projected form, second variation came within 10% of self-consistent runs for 56 of the 58 of those that had both."}, "notes": ["With so heavy an element, second variation can be a third off a self-consistent result.", "The anisotropy is for 0 K, and includes the dipolar energy. We haven't tested the orbital moments against measurements.", "The remaining notes are on the crystal's structure and ground state.", "r²SCAN puts the magnetic metals Cr, Fe and Co too low in energy beside many of their compounds, so one that has been made can seem unstable, most of all where that element is among its competing phases.", "r²SCAN can give a metal moments that are too large, or that the real one lacks, and can choose the wrong order."], "caution": "The crystal's structure or ground state is in some doubt; see the notes after the results.", "values": {"anisotropy_constant_MJ_per_m3": 1.43, "anisotropy_energy_meV_per_magnetic_atom": 0.29, "easy_axis": "c", "direction_is_clear_of_the_k_point_error": true, "orbital_moments_μB": {"spins along c": {"Co": 0.101, "Ir": 0.002}, "spins along a": {"Co": 0.09, "Ir": 0.005}}}, "structure": {"cell": {"a": 2.661, "c": 10.542}, "sites": [["Co", "2d", "1/3", "2/3", 0.4113], ["Ru", "1a", 0, 0, 0], ["Ir", "2d", "1/3", "2/3", 0.7913]], "relaxed_in": "r²SCAN", "starting_structure": "a calculated one from the Alexandria database"}, "ground_state": {"method": "r²SCAN", "program": "dft", "energy_above_hull_meV_per_atom": 62, "magnetic_order": "antiferromagnetic", "kind_of_order_is_decided_in_this_method": false}, "notes_on_the_results": {"notes": ["In the calculated order, spins are parallel out to 8.76 Å, and opposed in all of the Co–Co pairs at 8.81 Å and in all at 9.20 Å. The real crystal's pattern can be another.", "Spin–orbit coupling is added to the collinear state by second variation. In r²SCAN the spin moments within atomic spheres are Co ±2.05, Ir ±0.12 μB.", "The easy axis is c. Spins at right angles to it, along a, cost 0.289 meV per magnetic atom more, so K = 1.43 MJ/m³, to within about 0.17 from the k-points and how they are summed.", "In meV per magnetic atom, the energy along a less that along c is made of +0.374 from spin–orbit coupling in second variation with smearing, +0.009 from removing the smearing and −0.095 from the dipolar fields between the atoms (without a sample's shape). Half the change in each element's spin–orbit energy is Co −0.088, Ru +0.041, Ir +0.465. That splits what two elements cause together equally between them, and would add up to the first part if second order were exact.", "Orbital moments are means over a site's atoms, projected on orthogonalised (Löwdin) atomic orbitals, in second variation, and positive where parallel to the atom's spin.", "The dipolar part is summed over the spin density of the run without spin–orbit coupling. It leaves out each atom's field on itself, taking an atom to be all the points that lie nearest to it. With touching spheres as the atoms, it would be −0.094 meV per magnetic atom, in place of −0.095.", "In its projected form, r²SCAN sees the spin density only along the direction that is being tested, so a tilt of the spins away from that direction has no exchange field.", "The finest k-mesh has 10,584 points. The directions' energies are summed on it by tetrahedra, which have no smearing but converge more slowly with the k-mesh. The density, the spin and orbital moments and the elements' shares have a Gaussian smearing of 0.1 eV. The PAW data and the cutoff, of 627 eV, are the defaults of the DFT code.", "The remaining notes are on the crystal's structure and ground state.", "The magnetic order is undecided, since the lowest states are too close to rank with confidence."]}, "run_times": {"this_property": ["r²SCAN single point (10 atoms, 392 k-points, spin-polarised): 35 s on 4 vCPUs (Intel Xeon).", "NumPy and SciPy, dipolar sum over the spin density: 7 s on 4 vCPUs (Intel Xeon).", "r²SCAN single point with force-theorem magnetic anisotropy, continued from the converged state, 3 runs (10 atoms, 392 k-points, spin-polarised): from 90 s to 11 min (10,584-point k-mesh for the non-self-consistent bands) on 4 vCPUs (Intel Xeon), summing to 17 min.", "Together these used 71 vCPU-minutes."]}}